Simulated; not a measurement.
{"formula": "CaIn2HfO6", "space_group": "R3", "property": "surface energy and band edges", "of": {"face": "(1 0 -1 4)", "terminations": ["O, with 2 O at 0.74 Å beneath it as cut", "O, with O at 0.75 Å and O at 0.88 Å beneath it as cut"]}, "method": {"name": "r²SCAN on a slab, with HSE06 for the band edges that are marked so", "program": "dft", "known_error": "In our tests on ten faces, ionisation energies were on average 0.4 eV off in HSE06 and 0.8 in r²SCAN, and up to 1.1 and 1.7 too low (MgO), and seven faces' affinities 0.3 and 0.4 eV off on average, and up to 0.9 and 1.2; the surface energy is untested."}, "notes": ["The band edges are the crystal's own, and leave out the face's states in the gap, which either side may hold.", "The cut parts a slightly buckled plane of atoms, and a face that ends in the whole plane can have very different values.", "The cut breaks 8.9 In–O (2.15 to 2.29 Å), 6.7 Ca–O (2.27 to 2.45 Å) and 2.2 Hf–O (2.14 Å) bonds per nm², for the two new faces together.", "The slab's two sides differ, so its energy and stress are their means, and any pair of numbers is in the order of the terminations.", "The slab is bare and stoichiometric. A learned potential (PET-OMat) chose its cut and starting positions, from which r²SCAN relaxed it, with its middle held. A reconstruction may have been missed.", "The values leave out spin–orbit coupling.", "The remaining notes are on the crystal's structure and ground state.", "The gap in r²SCAN is typically 20 to 30% too narrow, by our tests."], "values": {"mean_surface_energy_J_per_m2": 1.24, "ionisation_energy_eV": [7.15, 7.32], "electron_affinity_eV": [3.91, 4.08], "ionisation_energy_hse06_eV": [7.81, 8.03], "electron_affinity_hse06_eV": [3.63, 3.85], "filled_surface_states_above_valence_top_eV": 0.9, "mean_tensile_surface_stress_averaged_over_directions_N_per_m": 1.1, "outer_atoms_move_out_from_slab_middle_A": [{"O": -0.04}, {"O": -0.13}]}, "structure": {"cell": {"a": 5.548, "c": 14.742}, "sites": [["Ca", "3a", 0, 0, 0], ["In", "3a", 0, 0, 0.2171], ["In", "3a", 0, 0, 0.7197], ["Hf", "3a", 0, 0, 0.5096], ["O", "9b", 0.0146, 0.3564, 0.7832], ["O", "9b", 0.0657, 0.6916, 0.2761]], "relaxed_in": "r²SCAN", "starting_structure": "a calculated one from the Alexandria database", "slab": {"atoms": 60, "thickness_A": 17.5, "surface_cell": {"a": 5.55, "b": 8.07, "gamma": 90.0}}}, "ground_state": {"method": "r²SCAN", "program": "dft", "energy_above_hull_meV_per_atom": 67, "magnetic_order": "none"}, "run_times": {"this_property": ["The learned potential PET-OMat, first guess at the structure, which DFT may not use (10 atoms): 7 s on 4 vCPUs (Intel Xeon).", "The learned potential PET-OMat, screening and relaxations of candidate slabs, 4 runs (at most 128 atoms): from 82 s (1 face) to 5.5 min (14 faces) on 16 vCPUs, summing to 11 min.", "r²SCAN single point, 15 runs: from 9 s (40 atoms, 6 k-points, cell with vacuum) to 3.3 min (50 atoms, 100 k-points, cell with vacuum) on 16 vCPUs, summing to 13 min.", "r²SCAN single point, 5 runs: from 19 s (10 atoms, 96 k-points) to 36 s (30 atoms, 9 k-points, cell with vacuum) on 4 vCPUs (Intel Xeon), summing to 2.0 min.", "r²SCAN relaxation in a fixed cell, 4 runs (cell with vacuum): from 16 s (40 atoms, 6 k-points, 7 steps) to 31 s (60 atoms, 6 k-points, 6 steps) on 16 vCPUs, summing to 92 s.", "r²SCAN single point with band energies, 2 runs (cell with vacuum): 63 s (50 atoms, 16 k-points, bands at 38 k-points) and 64 s (60 atoms, 12 k-points, bands at 29 k-points) on 16 vCPUs (AMD EPYC).", "r²SCAN single point with band energies, 2 runs (10 atoms, bands at 1 k-point): 9 s (50 k-points) and 11 s (4×4×4 k-mesh) on 4 vCPUs (Intel Xeon).", "HSE06 single point with band energies (10 atoms, 50 k-points, bands at 2 k-points): 27 s on 16 vCPUs (Intel Xeon).", "HSE06 single point, 2 runs (cell with vacuum): 59 s (40 atoms, 6 k-points) and 97 s (30 atoms, 9 k-points) on 16 vCPUs.", "Together these used 8.2 vCPU-hours.", "These runs were for 5 cuts of its faces together."]}}